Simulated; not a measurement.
{"material": "amorphous As₃₃Sb₃₂Te₃₅", "nominal_atomic_percent": {"As": 33.0, "Sb": 32.0, "Te": 35.0}, "how_its_cells_were_made": "A learned potential (a NEP) cooled 6 melts of about 100 atoms (starting temperature 1200 K) at 0.7 to 2.1 K/ps, under 0.3 GPa, and another, PET-MAD, annealed them. VASP, in r²SCAN+rVV10 without spin, then relaxed each glass's atoms and volume at 0 K. The melts were cooled under a load, which was chosen to bring six trial glasses near their measured densities. So fast a quench leaves more disorder than a real glass has, and the composition may really crystallise or unmix.", "cell": "Number 2 of 6. One cell's values scatter about the glass's.", "atoms_in_the_cell": {"As": 34, "Sb": 32, "Te": 35}, "structure": {"method": "A learned potential's quench, last relaxed in r²SCAN+rVV10 by our DFT code.", "cubic_cell_side_angstrom": 14.822, "positions_angstrom": {"As": [[14.24, 6.85, 14.54], [12.22, 13.68, 10.47], [14.52, 8.54, 12.71], [3.83, 11.19, 7.6], [13.53, 0.76, 11.32], [12.29, 8.69, 11.74], [2.56, 13.28, 7.64], [9.09, 13.73, 3.01], [6.76, 7.98, 14.56], [0.84, 7.76, 7.9], [10.91, 7.26, 13.3], [9.4, 11.15, 10.68], [2.1, 5.94, 6.7], [3.04, 7.99, 9.0], [8.17, 5.94, 6.92], [2.45, 10.07, 5.87], [4.31, 1.86, 3.32], [9.14, 7.41, 2.37], [6.39, 0.88, 2.41], [7.47, 6.07, 1.17], [9.17, 4.91, 14.66], [10.0, 3.63, 1.84], [1.61, 4.11, 8.23], [8.84, 1.0, 10.75], [14.7, 14.39, 3.6], [1.66, 2.81, 4.39], [10.68, 13.39, 12.44], [9.46, 4.33, 8.31], [6.87, 13.94, 4.12], [14.2, 1.86, 4.52], [10.08, 5.42, 3.56], [10.48, 0.08, 9.15], [1.33, 5.27, 4.42], [2.81, 10.39, 9.67]], "Sb": [[8.93, 8.78, 9.53], [1.19, 0.53, 10.24], [3.64, 8.28, 1.03], [6.86, 12.63, 7.59], [12.54, 6.4, 10.29], [4.33, 7.57, 6.61], [10.57, 7.87, 5.85], [12.73, 2.98, 10.09], [11.75, 2.42, 7.42], [3.57, 4.01, 10.06], [5.01, 3.19, 5.63], [3.16, 11.66, 3.8], [14.46, 11.15, 13.31], [1.38, 1.34, 14.19], [12.97, 5.5, 3.8], [6.58, 1.26, 7.17], [6.99, 11.2, 11.89], [0.8, 11.13, 1.14], [12.29, 11.58, 2.35], [10.98, 14.21, 4.91], [10.39, 2.94, 11.85], [5.92, 6.52, 12.48], [7.7, 4.56, 4.64], [12.35, 14.52, 2.34], [4.19, 3.82, 1.42], [5.07, 14.13, 0.68], [8.85, 0.97, 0.6], [0.52, 11.89, 6.63], [9.62, 12.48, 8.36], [8.98, 10.23, 5.09], [2.58, 2.11, 6.79], [7.45, 2.87, 9.38]], "Te": [[7.15, 9.72, 7.47], [3.37, 6.36, 13.7], [7.5, 3.01, 13.86], [3.27, 14.11, 5.26], [12.04, 7.82, 0.79], [4.21, 1.67, 14.04], [5.87, 5.75, 8.19], [5.76, 8.83, 10.85], [12.94, 5.1, 12.87], [7.2, 8.2, 3.95], [13.05, 8.29, 4.53], [3.17, 10.79, 14.45], [9.32, 5.53, 10.66], [11.48, 9.0, 8.21], [0.97, 8.32, 1.94], [0.22, 10.79, 9.18], [5.63, 12.93, 10.08], [2.07, 13.74, 12.32], [7.47, 13.7, 14.08], [14.04, 0.71, 6.89], [9.43, 11.27, 2.18], [1.38, 3.83, 1.07], [11.37, 0.72, 13.81], [1.35, 3.08, 11.6], [4.49, 1.4, 9.55], [13.09, 4.89, 6.57], [11.72, 11.48, 13.98], [1.63, 14.34, 1.66], [5.96, 11.66, 3.11], [11.98, 11.63, 5.23], [0.54, 6.5, 10.16], [8.77, 2.02, 5.18], [8.91, 9.22, 13.82], [12.49, 3.34, 1.31], [3.72, 5.97, 3.51]]}}, "density": {"method": "The volume that VASP's r²SCAN+rVV10 gave after the learned potential's quench.", "known_error": "It was about 4% under the measured density in 32 chalcogenide glasses and films.", "g_per_cm3": 5.56}, "thermal_conductivity": {"method": "Calculated by the harmonic theory of Allen and Feldman, in r²SCAN+rVV10 without spin, by our plane-wave PAW DFT code. That relaxed the cell's atoms again at its volume, to 0.003 eV/Å, and found its force constants by perturbation theory, at 300 eV and Γ. They were interpolated to 4×4×4 wavevectors. The long-ranged forces of the Born charges are left out in this cell, and the levels there are smeared by 0.05 eV. A mode's diffusivity sums its couplings to the others by the heat flux, and we gave that sum's delta function a Gaussian's standard deviation of 0.32 meV, which is four spacings of the lower half of the modes. The modes have Bose–Einstein statistics, and the structure is frozen at every temperature. Anharmonicity, the long free paths of sound waves, any electrons' heat and a film's interfaces are left out.", "known_error": "It usually reads low, and it failed its check on changes. For about 35 chalcogenide glasses and films at room temperature, it gave a median of about 0.75 of the measured value, and 0.6 to 1.15 for eight in ten. Most bulk selenides read about 0.7, as did Ge₂Sb₂Te₅, the best-measured film, while one laboratory's films and two Te-rich glasses mostly read high. It followed the changes among bulk Ge–Ga–Se glasses, but among like tellurides it did worse than assuming none. Other temperatures are unchecked, and many such glasses soften or crystallise below 600 K.", "at_300_k_w_per_m_k": 0.134, "along_x_y_and_z_at_300_k_w_per_m_k": [0.138, 0.141, 0.122], "by_temperature_w_per_m_k": {"100 K": 0.126, "150 K": 0.131, "200 K": 0.132, "250 K": 0.133, "300 K": 0.134, "400 K": 0.134, "500 K": 0.134, "600 K": 0.135}, "notes_on_the_results": {"cautions": ["Its response to a field was very uneven, or off by over 10% by the program's estimate, so it was run again without the field."]}}, "notes_on_the_results": {"remarks": ["1 of the 6 melts showed Bragg peaks at first, and ended amorphous only when cooled again, faster."]}, "run_times": ["r²SCAN+rVV10 relaxation, perturbation theory with a field and Allen–Feldman sums in our DFT code (101 atoms): 3,070 s on 16 vCPUs (AMD EPYC).", "r²SCAN+rVV10 relaxation, perturbation theory and Allen–Feldman sums in our DFT code (101 atoms): 2,882 s on 16 vCPUs (AMD EPYC)."]}